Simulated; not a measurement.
{"fragment": "CH3CHCHC", "formula": "C4H5", "face": "Ru(10-15)", "about": "Part of a network of reactions for the thermal atomic layer deposition of Ru on itself. The slab was cut from the crystal at rev-vdW-DF2's lattice (a = 2.711, c = 4.276 Å), and is 7.2 Å thick, with its lowest 50% of atoms held. It has narrow (0001) terraces, between steps of both close-packed sorts. In rev-vdW-DF2's tests of this slab with Cl, CO and an adatom, a finer k-mesh than the energies' moved an energy of adsorption by up to 0.01 eV (0.6%), a wider cell (where the site was the same) by 0.01 eV (0.6%), and more held layers by 0.13 eV (7.0%), where the percentages are of those energies' mean size.", "method": "Plane-wave PAW DFT. rev-vdW-DF2 made the structures and vibrations, from starts that learned potentials proposed, and r²SCAN+rVV10, optB88-vdW and RPBE are single points on those structures. optB88-vdW is close kin to rev-vdW-DF2, so their agreement shows little, and RPBE has no dispersion, so it binds large fragments too weakly. A star marks what is adsorbed. Each fragment is alone in its cell on a clean face, where a film that grows is crowded and rough. Energies are electronic, with no zero-point energy unless they say so. The slab is Ru80, with its lowest 40 atoms held, in a cell of 1.35 nm² by 25 Å, with a dipole correction. Its k-mesh is 2×2 shifted for structures and 3×3 for energies, which are extrapolated from a Gaussian smearing of 0.2 eV. Each energy had a search for lower electronic states. rev-vdW-DF2's also tested for a magnet, and the other methods have spin only where it found one. Free molecules and solids were relaxed in rev-vdW-DF2 too, in cells and meshes of their own, and each method has one cutoff for them and the slab. Atoms count as bonded within 1.22 times the sum of their covalent radii plus 0.1 Å, and hollows of different stacking aren't told apart. Wavenumbers are with the slab held still, so by the reduced mass the stretch of a bond to one of its atoms is too low, by up to about half where that atom is much the lighter.", "search": "The learned potential PET-MAD relaxed 112 starts, which were made by docking it at random sites. It then tried 64 changes to the lowest. Another learned potential relaxed 144 more starts. DFT relaxed 5 of the proposed structures.", "known_errors": ["Against 9 binding energies of H, O and small molecules on Ru, Rh and Ir, derived from measurements, the mean absolute error was 0.33 eV (29% of the mean size) in rev-vdW-DF2, 0.49 (43%) in r²SCAN+rVV10, 0.33 (29%) in optB88-vdW and 0.29 (25%) in RPBE. In rev-vdW-DF2, all of them were too strong. RPBE's error is mostly that of NH₃ and two alkanes, which it binds too weakly or not at all. In rev-vdW-DF2, 7 differences between them of over 0.2 eV (0.61 on average) were 25% off, and 100% had the right sign. So rev-vdW-DF2 missed our pass mark (0.2 eV and 25%, with differences under 50% off and 85% right in sign). Trends between faces are barely tested. No measured case had a halogen, a precursor or a large ligand, or was on Mo or a compound.", "A random 75 early fragments were searched again, about three times as hard and from another seed. In rev-vdW-DF2 that found a state over 0.1 eV lower (3% of a mean formation energy) in 6 of them, by at most 0.8 eV. The larger ones among them had had about 50 to 65 starts on PET-MAD, where later ones have 112."], "first_starts_that_became_something_else_on_PET-MAD": {"cyclo[CCH(CH3)CH]*": 1}, "formation_energy_eV": {"reaction": "4 CH4(g) → CH3CHCHC* + 5.5 H2(g)", "rev-vdW-DF2": 2.21, "r²SCAN+rVV10": 2.48, "optB88-vdW": 2.31, "RPBE": 3.67, "range": "1.46 eV, 55% of their mean size (0.27 eV without RPBE)", "signs": "agree"}, "in_rev-vdW-DF2": {"bonded": "C to 3 Ru; C to 2 Ru; C to 1 Ru", "bonds_to_the_slab_Å": {"C1–Ru(s)": [2.04, 2.04, 2.05], "C2–Ru(s)": [2.34, 2.46], "C4–Ru(s)": [2.15]}, "own_bonds_Å": {"C1–C2": 1.45, "C2–H3": 1.12, "C2–C4": 1.45, "C4–H5": 1.1, "C4–C6": 1.51, "C6–H7": 1.1, "C6–H8": 1.1, "C6–H9": 1.1}, "bader_charge_e": -0.65, "bader_charges_e": {"C1": -0.49, "C2": -0.16, "H3": 0.02, "C4": -0.12, "H5": 0.04, "C6": 0.03, "H7": 0.01, "H8": 0.01, "H9": 0.0}, "work_function_eV": {"clean": 4.87, "with_it": 4.57}, "d_band_centre_of_the_bonded_atoms_when_clean_eV": -1.45, "largest_move_of_a_slab_atom_Å": 0.13, "wavenumbers_cm-1": "68 128 166 233 264 285 387 420 461 571 737 819 902 997 1051 1087 1135 1208 1340 1354 1427 1437 2698 2910 2980 2990 3019", "poses_and_their_eV_above_it_on_the_structures_mesh": [["C to 3 Ru; C to 2 Ru; C to 1 Ru", 0.0], ["C to 3 Ru; C to 1 Ru; C to 2 Ru; H to 1 Ru", 0.0], ["C to 3 Ru; C to 2 Ru; C to 1 Ru", 0.08], ["C to 4 Ru; C to 1 Ru (×2)", 0.25], ["C to 4 Ru; C to 1 Ru; C to 2 Ru; H to 1 Ru", 0.52]], "structure_Å": "C1 0.00 0.00 -0.05; C2 0.96 0.18 1.03; H3 1.29 -0.74 1.57; C4 1.21 1.44 1.69; H5 0.40 2.18 1.60; C6 1.98 1.46 2.99; H7 1.31 1.19 3.83; H8 2.39 2.46 3.19; H9 2.82 0.75 2.98; Ru(s) 0.14 1.43 -1.50; Ru(s) 0.45 -1.38 -1.50; Ru(s) -1.95 -0.22 -0.63; Ru(s) 2.42 1.63 -0.08; Ru(s) 2.72 -1.11 -0.11"}, "run_times": ["a search for a fragment's poses with the learned potential PET-MAD (89 atoms): 646 s on 16 vCPUs (AMD EPYC).", "relaxations with a learned potential, and not DFT (89 atoms): 37 s on one shared H100.", "rev-vdW-DF2 relaxation of a slab, 6 runs (80 to 89 atoms): 45 to 246 s each on 16 vCPUs (AMD EPYC, Intel Xeon).", "rev-vdW-DF2 single point on a slab, with a search for lower electronic states, 3 runs (80 to 89 atoms): 31 to 709 s each on 16 vCPUs (AMD EPYC).", "r²SCAN+rVV10 single point on a slab, with a search for lower electronic states, 2 runs (80 to 89 atoms): 170 to 688 s each on 16 vCPUs (AMD EPYC, Intel Xeon).", "optB88-vdW single point on a slab, with a search for lower electronic states, 2 runs (80 to 89 atoms): 45 to 67 s each on 16 vCPUs (AMD EPYC).", "RPBE single point on a slab, with a search for lower electronic states, 2 runs (80 to 89 atoms): 39 to 47 s each on 16 vCPUs (AMD EPYC).", "rev-vdW-DF2 force constants of an adsorbate by finite differences in the DFT code, 2 runs (89 atoms): 660 to 857 s each on 16 vCPUs (AMD EPYC, Intel Xeon)."]}